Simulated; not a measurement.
{"formula": "BaInAl", "space_group": "Pnma", "property": "electric field gradients and quadrupole couplings", "method": {"name": "r²SCAN", "program": "dft", "known_error": "In our tests on 74 crystals, 83 quadrupole couplings of various elements lay typically 10% from the measured ones, and within 25% four times in five, though small ones can be far off."}, "notes": ["The gradients are for atoms at rest. Vzz is the tensor's principal value of largest size. A coupling is the size of eQVzz/h, for the isotope's tabulated quadrupole moment Q (Stone, IAEA, INDC(NDS)-0833, 2021).", "Spin–orbit coupling is left out, which can move the gradients at and beside In. In our tests it moved some heavy elements' by next to nothing, and Bi's in Bi₂Se₃ by over half."], "caution": "Some of these results are doubtful; see the notes after them.", "structure": {"cell": {"a": 8.532, "b": 5.113, "c": 8.217}, "sites": [["Ba", "4c", 0.0026, 0.25, 0.1942], ["In", "4c", 0.1779, 0.25, 0.5917], ["Al", "4c", 0.3259, 0.25, 0.9107]], "relaxed_in": "r²SCAN", "starting_structure": "a calculated one from the Alexandria database"}, "values": {"sites": {"Ba": {"Vzz_1e21_V_per_m2": 7.53, "asymmetry": 0.36, "isotope": "137Ba", "quadrupole_coupling_size_MHz": 43.0, "highest_NQR_line_MHz": 22.0}, "In": {"Vzz_1e21_V_per_m2": -1.44, "asymmetry": 0.46, "isotope": "115In", "quadrupole_coupling_size_MHz": 26.9, "highest_NQR_line_MHz": 4.41}, "Al": {"Vzz_1e21_V_per_m2": -0.43, "asymmetry": 0.26, "Vzz_axis": "at 46° to its shortest bond (to In)", "isotope": "27Al", "quadrupole_coupling_size_MHz": 1.54, "highest_NQR_line_MHz": 0.455}}}, "ground_state": {"method": "r²SCAN", "program": "dft", "energy_above_hull_meV_per_atom": 13, "magnetic_order": "none"}, "notes_on_the_results": {"notes": ["By Löwdin's projections, Al's p orbital along the axis of Vzz holds 0.73 electrons, and the two across it 0.69 each on average. These counts move charge from anions to cations, so they compare only between sites with like neighbours, and to about 0.03 electron. In our tests an imbalance of under 0.2 electron followed the gradient poorly.", "At Ba and In, a coarser mesh of k-points may change the gradient by up to a quarter, or by 0.04 × 10²¹ V/m² where it is small."]}, "run_times": {"this_property": ["r²SCAN single point with electric field gradients, 2 runs (12 atoms): 7 s (250 k-points) and 13 s (540 k-points) on 16 vCPUs (AMD EPYC).", "r²SCAN single point (12 atoms, 250 k-points): 14 s on 16 vCPUs (Intel Xeon).", "Together these used 9.1 vCPU-minutes."]}}